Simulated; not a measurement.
{"formula": "YCd4O(BO3)3", "space_group": "Cm", "property": "relaxed structure and ground state", "method": {"name": "BEEF-vdW", "program": "VASP 6.6.1", "in_general": "The crystal is relaxed with density functional theory in VASP, a plane-wave PAW code, using BEEF-vdW, a nonlocal van der Waals functional that was trained on molecules, solids and surfaces, with spin. DFT starts from a learned potential's guess (PET-MAD or PET-OMat) where that lies near the starting structure, and from the starting structure too where the guess goes far. A few collinear magnetic orders are tried wherever a moment survives, and the relaxation keeps the starting symmetry unless such an order lowers it. All this is at 0 K, for perfectly ordered crystals, without zero-point energy, spin–orbit coupling or a Hubbard U. VASP gives the energies, forces and stresses, and our own optimiser moves the atoms and the cell, with the stress corrected for the finite cutoff."}, "structure": {"cell": {"a": 8.042, "b": 16.01, "c": 3.541, "beta": 100.2}, "sites": [["Y", "2a", 0.0031, 0, 0.0012], ["Cd", "4b", 0.1419, 0.3882, 0.3323], ["Cd", "4b", 0.2622, 0.1833, 0.6373], ["B", "2a", 0.3698, 0, 0.7046], ["B", "4b", 0.4501, 0.3035, 0.0853], ["O", "2a", 0.1962, 0, 0.5921], ["O", "2a", 0.8276, 0, 0.4266], ["O", "4b", 0.0846, 0.1414, 0.0752], ["O", "4b", 0.2901, 0.3231, 0.8891], ["O", "4b", 0.4556, 0.0754, 0.7608], ["O", "4b", 0.4742, 0.2317, 0.3018]], "relaxed_in": "BEEF-vdW", "starting_structure": "a measured one from the Crystallography Open Database", "before_relaxation": {"space_group": "Cm", "cell": {"a": 7.963, "b": 15.793, "c": 3.471, "beta": 100.09}, "sites": [["Y", "2a", 0, 0, 0], ["Cd", "4b", 0.1462, 0.388, 0.3361], ["Cd", "4b", 0.2625, 0.1785, 0.6401], ["B", "2a", 0.374, 0, 0.7052], ["B", "4b", 0.449, 0.302, 0.0752], ["O", "2a", 0.2026, 0, 0.5902], ["O", "2a", 0.8226, 0, 0.4242], ["O", "4b", 0.0844, 0.1422, 0.0782], ["O", "4b", 0.2881, 0.3209, 0.8862], ["O", "4b", 0.4615, 0.0763, 0.7642], ["O", "4b", 0.4723, 0.2302, 0.3012]]}}, "values": {"volume_Å3_per_atom": 12.46, "density_g_per_cm3": 5.41, "formation_energy_eV_per_atom": -2.052, "band_gap_eV": 2.09, "least_direct_gap_eV": 2.16, "magnetic_order": "none"}, "measured": ["Measured at an unlisted temperature: a = 7.963 Å, b = 15.793 Å, c = 3.471 Å and β = 100.09° (Zou et al., Journal of Materials Chemistry, 2012; COD 7208620). The relaxed volume is 4.4% larger. In the measured cell, the relaxed fractional coordinates put every atom within 0.08 Å of its measured place."], "notes_on_the_results": {"notes": ["Relaxed YCd₄O(BO₃)₃: space group Cm, 18 atoms in the primitive cell, 12.46 Å³ per atom, 5.41 g/cm³", "Neighbours: Y has 6 O at 2.24 to 2.37 Å [YO₆ octahedron, angles 77 to 104°]. Cd1 has 6 O at 2.32 to 2.39 Å [CdO₆ octahedron, angles 79 to 103°]. Cd2 has 7 O (5 at 2.31 to 2.41 and 2 at 2.76 to 2.77 Å) [1 more O at 2.98 Å]. B1 and B2 have 3 O at 1.38 to 1.40 Å. O1 has 1 B at 1.38 Å and 2 Y at 2.30 and 2.37 Å. O2 has 2 Y at 2.24 and 2.26 Å and 2 Cd at 2.32 Å. O3 has 1 B at 1.40 Å, 2 Cd at 2.33 and 2.38 Å and 1 Y at 2.36 Å. O4 and O5 have 1 B at 1.39 Å and 3 Cd at 2.31 to 2.41 Å. O6 has 1 B at 1.38 Å and 4 Cd (2 at 2.34 to 2.37 and 2 at 2.76 to 2.77 Å). The shortest Cd–B distance is 2.77 Å, Cd–Cd 3.53 Å, Y–Y 3.54 Å and Y–Cd 3.77 Å.", "Formation energy: −2.052 eV per atom, from hcp Y (space group P6_3/mmc), hcp Cd (space group P6_3/mmc), α-rhombohedral B (space group R-3m) and O₂ molecules.", "Magnetism: no moments survive from a start with parallel spins.", "Band gap (BEEF-vdW): 2.09 eV, indirect, from the zone-boundary point k = (0, 1, 0) to Γ. The least direct gap is 2.16 eV, at Γ. Here k is in the reciprocal axes of the conventional cell."]}, "run_times": {"this_calculation": ["VASP, BEEF-vdW single point, 2 runs (18 atoms): 83 s (20 k-points, spin-polarised, light settings) and 1.7 min (84 k-points) on 32 vCPUs.", "The learned potential PET-OMat, finite-difference Hessian to precondition DFT's relaxation (18 atoms): 11 s on 4 vCPUs (Intel Xeon).", "VASP, BEEF-vdW relaxation (18 atoms, 20 k-points, 7 steps): 3.5 min on 32 vCPUs (AMD EPYC).", "VASP, BEEF-vdW single point with band energies (18 atoms, 48 k-points, bands at 104 k-points): 2.9 min on 32 vCPUs (Intel Xeon).", "Together these used 5.0 vCPU-hours."]}}